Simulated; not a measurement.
{"formula": "Sr0.938Ru0.062O", "space_group": "Fm-3m", "property": "random alloy", "of": {"alloy": "Sr1-xRuxO", "x": 0.062}, "method": {"name": "r²SCAN on a special quasirandom cell of 64 atoms, at 0 K and without the entropy of mixing; the gap is HSE06's without spin–orbit coupling, from that cell's highest filled level to its lowest empty one", "program": "The DFT code, and icet 4.0 for the arrangement", "known_error": "In our tests on 13 compounds of Ru, Rh or Os without moments, to which it gave under 2.3 eV, HSE06's gap was always wider than the measured one, by 0.35 eV on average."}, "notes": ["The gap is that of one small arrangement, whose outermost levels may lie on a few atoms, so it can differ in a larger cell.", "In our tests two codes' mixing energies differed by up to 1.3 meV per atom, which here would be 0.04 eV in the interaction parameter.", "The cell's spins were started in the antiferromagnetic order that was found for RuO. No other start was tried, so a lower state may exist, and a real alloy's spins may be disordered. The mixing energy is taken from each end member's own lowest state, which for SrO has no moments.", "r²SCAN can choose the wrong magnetic order for an end member, or give one to a crystal that really has none.", "The cell holds only 2 Ru atoms, so it is a rough stand-in for a random alloy.", "The distances are means over each shared site's 6 nearest atoms.", "The formation energy is relative to fcc Sr (ferromagnetic in r²SCAN, unlike the real metal; the moments lower that metal by about 8 meV per Sr atom), hcp Ru and O₂ molecules."], "caution": "Some of these results are doubtful; see the notes after them.", "structure": {"cell": {"a": 5.096}, "sites": [[{"Sr": 0.938, "Ru": 0.062}, "4a", 0, 0, 0], ["O", "4b", 0.5, 0.5, 0.5]], "relaxed_in": "r²SCAN", "starting_structure": "one between the relaxed SrO and RuO, both begun in the structure of SrO, which is a measured one from the Crystallography Open Database"}, "values": {"band_gap_eV": 3.15, "mixing_energy_meV_per_atom": 17.5, "interaction_parameter_eV_per_shared_site": 0.599, "formation_energy_eV_per_atom": -2.775, "net_spin_moment_μB_per_atom": 0.0, "density_g_per_cm3": 5.24, "volume_Å3_per_atom": 16.54, "volume_above_vegards_law_percent": -1.0, "mean_nearest_neighbour_distances_Å": {"Sr–O": 2.56, "Ru–O": 2.36}}, "ground_state": {"method": "r²SCAN", "program": "dft", "energy_above_hull_meV_per_atom": 87}, "notes_on_the_results": {"notes": ["RuO relaxes far from this structure, into space group R-3m, and the mixing energy and Vegard's law are taken from that form.", "By a learned potential, RuO would distort in this structure and gain 309 meV per atom. Its energy and volume leave that out, while the alloy's cell was free to distort, so the mixing energy may be too low, and the departure from Vegard's law may be the distortion's.", "Among measured and predicted phases the hull is of SrO (Fm-3m), Sr4RuO6 (R-3c) and Ru, and lies 69 meV per atom below those end members.", "The cell ended with next to no moment.", "The structure is the supercell's average, in SrO's symmetry, and the atoms lie up to 0.35 Å from its sites. A learned potential took the relaxation's first steps, and DFT finished it."]}, "run_times": {"this_property": ["The learned potential PET-MAD, first guess at the structure, which DFT may not use, 2 runs (2 atoms): 15 to 18 s each on 4 vCPUs.", "r²SCAN single point, 2 runs (2 atoms): 3 s (7×7×7 k-mesh, spin-polarised) and 5 s (10×10×10 k-mesh) on 4 vCPUs (Intel Xeon).", "r²SCAN relaxation (2 atoms, 7×7×7 k-mesh, 5 steps): 3 s on 4 vCPUs (Intel Xeon 6975P-C).", "r²SCAN single point with band energies, 3 runs (2 atoms, 7×7×7 k-mesh): from 4 s (bands at 6 k-points) to 8 s (bands at 68 k-points) on 4 vCPUs (Intel Xeon), summing to 17 s.", "r²SCAN single point, 20 runs: from 4 s (2 atoms, 432 k-points, spin-polarised) to 10 s (4 atoms, 256 k-points, spin-polarised, light settings) on 4 vCPUs (AMD EPYC), summing to 2.1 min.", "r²SCAN single point, 3 runs: from 11 s (8 atoms, 1,323 k-points, spin-polarised) to 6.6 min (64 atoms, 196 k-points) on 16 vCPUs (AMD EPYC), summing to 7.0 min.", "r²SCAN relaxation, 6 runs (2 atoms): from 7 s (16×16×16 k-mesh, 5 steps) to 48 s (16×16×16 k-mesh, spin-polarised, 15 steps) on 4 vCPUs (AMD EPYC), summing to 1.8 min.", "r²SCAN relaxation, 8 runs (spin-polarised): from 8 s (8 atoms, 484 k-points, 6 steps) to 6.0 min (64 atoms, 45 k-points, 6 steps) on 16 vCPUs (AMD EPYC), summing to 13 min.", "r²SCAN single point with band energies, 3 runs: from 13 s (8 atoms, 1,323 k-points, bands at 266 k-points, spin-polarised) to 2.3 min (64 atoms, 12 k-points, bands at 74 k-points) on 16 vCPUs (AMD EPYC), summing to 4.5 min.", "The learned potential PET-OMat, relaxations of the shaken end members, with the choice of their supercell (64 atoms): 2.2 min on 4 vCPUs (AMD EPYC).", "icet and the learned potential PET-OMat, search for a special quasirandom structure, and its relaxation to start DFT from (64 atoms): 19 s on 4 vCPUs (Intel Xeon).", "HSE06 single point with band energies (64 atoms, 6 k-points, bands at 2 k-points): 72 s on 32 vCPUs (AMD EPYC).", "Together these used 7.7 vCPU-hours.", "Its runs, timed or not, include those on its pure end members."]}}